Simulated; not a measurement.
{"material": "NbPt₂ on Ge(001)", "family": "metallic compounds on silicon and germanium", "design": {"semiconductor": "Ge", "face": "(001)", "contact": "NbPt2"}, "name": "NbPt₂ on Ge(001)", "semiconductor": "Ge", "semiconductor_face": "(001)", "contact": "NbPt2", "contact_structure": "relaxed from COD 1523673", "contact_space_group": "Immm", "spin": "none, so any magnetic order is left out", "terminating_element": null, "segregated_element": null, "method": "Periodic cells of alternating semiconductor and contact, each with two interfaces and its own orientation of the contact, which takes the strain. The learned potential PET-MAD chose each cell's endings and arrangement. Our DFT code then relaxed all but the semiconductor's middle in r²SCAN (PAW, 480 eV). A barrier joins r²SCAN's Fermi level to the bulk's HSE06 band edges through the electrostatic potential in that middle, with spin–orbit coupling in the valence edge. It and the interface energy are means of the cell's two interfaces. The interface energy is against the bulk semiconductor and the strained contact, whose strain energy is the learned potential's, at the chemical potentials given, which are in the middle of any range that is left free, and against the pure element for any added atoms. That with no reservoir has each cell at the potentials that favour it least, of those that the two crystals allow. A relaxation has settled once its forces are under 0.12 eV/Å and the next step promises under 0.03 eV, or once they are under 0.35 eV/Å and two steps have gained under 0.03 eV.", "check_against_measurements": {"summary": "This method failed its comparison with measurements on such contacts. Against published barriers of 12 compound contacts on Si and Ge, half of them sputtered nitrides and most with one reading, it was 0.30 eV off (root mean square). The difference between two contacts was 0.36 eV off, which is worse than the 0.26 eV of predicting none, and had the right sign in only 7 of 18 pairs that differ by 0.2 eV or more. Three of the nitrides, including the worst miss, had an amorphous layer at the interface, which the calculation lacks, but it fails without them too. SiGe and interface energies are unchecked. So these values are this method's, and aren't known to be a real contact's.", "properties": {}}, "known_limit": "In the comparison with measurements, six of the seven contacts on Ge whose electron barriers were calculated under 0.35 eV measure 0.49 to 0.60 eV. So a low calculated electron barrier on Ge, or a high one for holes, is probably not a real contact's.", "notes": ["every interface is clean and at 0 K; the search lets the outer 3 to 4 Å of each crystal mix, which for a reactive metal can take up most or all of the contact, as that may be only 11 Å thick", "the search is short and can miss the lowest arrangement, and the barriers have no image lowering or band bending", "the k-mesh is shifted to leave out the zone's centre, so states at a band's very edge aren't sampled; a negative barrier means that the Fermi level lies in the band, and its size is rough", "VASP supplied the band edges' small steps from the k-mesh to the true extrema, and the spin–orbit shift"], "caution": "Some of these results are doubtful; see the notes after them.", "electron_barrier_eV": 0.66, "hole_barrier_eV": -0.01, "hse06_band_gap_eV": 0.65, "interface_energy_J_per_m2": 0.74, "interface_energy_with_no_reservoir_J_per_m2": 1.32, "values_are": "means over the cells", "cells_without_a_result": 0, "barrier_standard_error_eV": 0.08, "barrier_standard_error_is": "from the difference between a cell's two interfaces", "chemical_potentials_against_the_elements_eV": {"Ge": 0.0, "Nb": -1.16, "Pt": -0.58}, "cells": [{"contact_face": "(001)", "contact_strains_percent": [1.1, -4.7], "area_angstrom2": 96.6, "formula": "Ge107Nb27Pt70", "electron_barrier_eV": 0.74, "hole_barrier_eV": -0.09, "interface_energy_J_per_m2": 0.69, "k_mesh": [4, 2, 1], "largest_force_eV_per_angstrom": 0.053, "relaxation_settled": true, "thickest_mixed_layer_angstrom": 3.7, "contact_atoms": 97, "contact_atoms_over_3.6_angstrom_from_the_semiconductors": 55, "structure_from_the_learned_potential": {"lattice_angstrom": [[8.027, 0.0, 0.0], [0.0, 12.04, 0.0], [-1.601, -5.088, 40.59]], "species": ["Nb", "Nb", "Nb", "Nb", "Nb", "Nb", "Nb", "Nb", "Nb", "Pt", "Pt", "Pt", "Pt", "Pt", "Pt", "Pt", "Pt", "Pt", "Ge", "Ge", "Ge", "Ge", "Pt", "Pt", "Ge", "Ge", "Ge", "Pt", "Pt", "Pt", "Ge", "Pt", "Ge", "Pt", "Ge", "Ge", "Ge", "Pt", "Ge", "Ge", "Ge", "Ge", "Ge", "Ge", "Ge", "Ge", "Ge", "Ge", "Ge", "Ge", "Ge", "Ge", "Ge", "Ge", "Ge", "Ge", "Ge", "Ge", "Ge", "Ge", "Ge", "Ge", "Ge", "Ge", "Ge", "Ge", "Ge", "Ge", "Ge", "Ge", "Ge", "Ge", "Ge", "Ge", "Ge", "Ge", "Ge", "Ge", "Ge", "Ge", "Ge", "Ge", "Ge", "Ge", "Ge", "Ge", "Ge", "Ge", "Ge", "Ge", "Ge", "Ge", "Ge", "Ge", "Ge", "Ge", "Ge", "Ge", "Ge", "Ge", "Ge", "Ge", "Ge", "Ge", "Ge", "Ge", "Ge", "Ge", "Ge", "Ge", "Ge", "Ge", "Ge", "Ge", "Ge", "Ge", "Ge", "Ge", "Ge", "Ge", "Ge", "Ge", "Ge", "Ge", "Ge", "Pt", "Pt", "Ge", "Ge", "Pt", "Ge", "Pt", "Ge", "Ge", "Ge", "Pt", "Pt", "Pt", "Pt", "Ge", "Ge", "Pt", "Pt", "Pt", "Pt", "Pt", "Pt", "Pt", "Pt", "Pt", "Nb", "Nb", "Nb", "Nb", "Nb", "Nb", "Nb", "Nb", "Nb", "Pt", "Pt", "Pt", "Pt", "Pt", "Pt", "Pt", "Pt", "Pt", "Pt", "Pt", "Pt", "Pt", "Pt", "Pt", "Pt", "Pt", "Pt", "Nb", "Nb", "Nb", "Nb", "Nb", "Nb", "Nb", "Nb", "Nb", "Pt", "Pt", "Pt", "Pt", "Pt", "Pt", "Pt", "Pt", "Pt", "Pt", "Pt", "Pt", "Pt", "Pt", "Pt", "Pt", "Pt", "Pt"], "cartesian_positions_angstrom": [[2.969, 8.89, -16.691], [2.033, 11.663, -16.617], [3.95, 6.082, -16.589], [5.613, 0.806, -16.484], [4.793, 3.46, -16.513], [0.312, 4.864, -16.353], [7.435, 7.538, -16.359], [1.198, 2.223, -16.348], [6.51, 10.178, -16.289], [4.059, 10.786, -15.08], [3.49, 1.5, -14.946], [2.04, 7.006, -14.955], [7.844, 0.169, -14.94], [1.08, 9.696, -14.917], [2.728, 4.204, -14.878], [6.982, 2.813, -14.961], [4.814, 8.049, -14.936], [5.633, 5.229, -14.591], [7.886, 6.227, -14.014], [7.072, 8.717, -13.941], [2.035, 11.717, -13.627], [5.604, 1.157, -13.579], [1.323, 2.056, -13.331], [6.013, 10.825, -13.109], [3.244, 8.031, -12.941], [4.119, 4.3, -12.769], [0.57, 4.06, -12.176], [2.185, 5.878, -12.265], [6.377, 3.135, -12.193], [1.72, 9.805, -12.019], [5.562, 8.18, -11.889], [6.903, 6.043, -11.75], [3.989, 11.462, -11.744], [3.833, 1.936, -11.733], [0.06, 1.413, -11.206], [7.668, 10.968, -11.274], [0.764, 7.647, -11.09], [5.544, 10.067, -10.228], [2.972, 5.909, -9.933], [2.137, 1.94, -9.955], [5.679, 2.111, -9.991], [2.875, 9.966, -9.801], [5.548, 6.035, -9.715], [5.941, 11.977, -8.696], [5.928, 8.219, -8.597], [2.087, 7.919, -8.598], [2.096, 3.999, -8.573], [2.104, 11.975, -8.511], [5.934, 4.01, -8.434], [8.004, 12.022, -7.233], [8.014, 8.049, -7.219], [8.055, 4.027, -7.176], [4.06, 0.028, -7.065], [4.033, 8.041, -7.032], [3.98, 3.969, -6.993], [4.013, 1.98, -5.62], [4.013, 6.022, -5.649], [4.01, 10.057, -5.654], [0.008, 1.991, -5.74], [-0.0, 6.046, -5.731], [0.005, 10.041, -5.731], [6.02, 10.033, -4.257], [6.02, 2.007, -4.257], [6.02, 6.02, -4.257], [2.007, 10.033, -4.257], [2.007, 2.007, -4.257], [2.007, 6.02, -4.257], [6.02, 12.04, -2.838], [6.02, 4.013, -2.838], [6.02, 8.027, -2.838], [2.007, 12.04, -2.838], [2.007, 4.013, -2.838], [2.007, 8.027, -2.838], [0.0, 8.027, -1.419], [0.0, 0.0, -1.419], [0.0, 4.013, -1.419], [4.013, 8.027, -1.419], [4.013, 0.0, -1.419], [4.013, 4.013, -1.419], [0.0, 10.033, 0.0], [0.0, 2.007, 0.0], [0.0, 6.02, 0.0], [4.013, 10.033, 0.0], [4.013, 2.007, 0.0], [4.013, 6.02, 0.0], [2.007, 6.02, 1.419], [2.007, 10.033, 1.419], [2.007, 2.007, 1.419], [6.02, 6.02, 1.419], [6.02, 10.033, 1.419], [6.02, 2.007, 1.419], [2.007, 8.027, 2.838], [2.007, 12.04, 2.838], [2.007, 4.013, 2.838], [6.02, 8.027, 2.838], [6.02, 12.04, 2.838], [6.02, 4.013, 2.838], [4.013, 4.013, 4.257], [4.013, 8.027, 4.257], [4.013, 0.0, 4.257], [8.027, 4.013, 4.257], [8.027, 8.027, 4.257], [8.027, 0.0, 4.257], [4.022, 6.014, 5.66], [4.006, 10.03, 5.682], [4.004, 2.013, 5.685], [8.007, 6.009, 5.623], [8.029, 10.048, 5.73], [8.029, 2.007, 5.752], [1.972, 6.019, 6.998], [6.044, 5.944, 7.063], [5.98, 10.046, 7.142], [5.964, 2.029, 7.156], [2.043, 10.079, 7.165], [2.052, 2.029, 7.18], [6.039, 7.946, 8.44], [2.014, 7.982, 8.432], [2.116, 4.113, 8.524], [5.803, 0.028, 8.589], [5.881, 4.03, 8.636], [2.213, 0.036, 8.687], [7.966, 11.877, 9.752], [4.012, 7.428, 9.767], [0.052, 4.079, 9.896], [8.032, 7.924, 9.876], [3.949, 4.744, 10.102], [4.068, 12.012, 10.344], [3.752, 2.472, 11.117], [0.317, 1.879, 11.258], [7.951, 9.954, 11.269], [5.434, 10.105, 11.388], [8.013, 6.007, 11.455], [2.445, 6.142, 11.592], [5.657, 5.421, 11.792], [2.345, 10.437, 11.746], [6.54, 0.217, 12.097], [3.837, 8.36, 12.062], [2.337, 0.905, 12.375], [1.576, 3.824, 12.376], [5.757, 2.483, 12.622], [7.842, 8.087, 12.832], [5.883, 6.946, 13.747], [7.011, 4.378, 13.811], [0.063, 1.756, 13.895], [0.919, 11.108, 13.912], [5.4, 9.806, 13.944], [3.662, 3.082, 13.99], [4.548, 0.41, 14.008], [2.844, 5.849, 13.979], [1.929, 8.521, 14.018], [1.364, 3.833, 15.273], [0.436, 6.479, 15.265], [2.274, 1.079, 15.354], [3.176, 10.499, 15.433], [6.754, 11.817, 15.407], [7.597, 9.116, 15.452], [4.061, 7.844, 15.482], [5.863, 2.401, 15.505], [4.927, 5.044, 15.521], [6.286, 7.11, 16.776], [2.659, 5.784, 16.787], [7.222, 4.469, 16.756], [5.402, 9.811, 16.84], [1.801, 8.451, 16.823], [4.497, 0.43, 16.848], [0.938, 11.135, 16.804], [3.546, 3.086, 16.812], [0.098, 1.796, 16.786], [4.045, 7.786, 18.336], [0.473, 6.462, 18.34], [4.932, 5.113, 18.314], [3.152, 10.454, 18.346], [7.619, 9.135, 18.349], [2.267, 1.085, 18.358], [6.751, 11.826, 18.33], [1.372, 3.783, 18.353], [5.85, 2.458, 18.319], [1.818, 8.458, 19.774], [6.267, 7.126, 19.762], [2.707, 5.79, 19.759], [0.938, 11.117, 19.786], [5.39, 9.808, 19.768], [0.048, 1.762, 19.759], [4.512, 0.437, 19.755], [7.164, 4.452, 19.745], [3.609, 3.104, 19.759], [4.05, 7.821, 21.194], [0.46, 6.432, 21.191], [4.942, 5.124, 21.167], [3.18, 10.492, 21.216], [7.604, 9.106, 21.196], [2.282, 1.102, 21.204], [6.744, 11.795, 21.176], [1.361, 3.763, 21.184], [5.856, 2.441, 21.166], [1.805, 8.484, 22.706], [6.224, 7.111, 22.743], [2.74, 5.79, 22.692], [0.895, 11.124, 22.766], [5.438, 9.81, 22.768], [0.018, 1.747, 22.773], [4.582, 0.446, 22.76], [7.096, 4.432, 22.772], [3.658, 3.108, 22.746]]}, "structure_relaxed_in_r2scan": {"lattice_angstrom": [[8.027, 0.0, 0.0], [0.0, 12.04, 0.0], [-1.753, -5.122, 40.482]], "species": ["Nb", "Nb", "Nb", "Nb", "Nb", "Nb", "Nb", "Nb", "Nb", "Pt", "Pt", "Pt", "Pt", "Pt", "Pt", "Pt", "Pt", "Pt", "Ge", "Ge", "Ge", "Ge", "Pt", "Pt", "Ge", "Ge", "Ge", "Pt", "Pt", "Pt", "Ge", "Pt", "Ge", "Pt", "Ge", "Ge", "Ge", "Pt", "Ge", "Ge", "Ge", "Ge", "Ge", "Ge", "Ge", "Ge", "Ge", "Ge", "Ge", "Ge", "Ge", "Ge", "Ge", "Ge", "Ge", "Ge", "Ge", "Ge", "Ge", "Ge", "Ge", "Ge", "Ge", "Ge", "Ge", "Ge", "Ge", "Ge", "Ge", "Ge", "Ge", "Ge", "Ge", "Ge", "Ge", "Ge", "Ge", "Ge", "Ge", "Ge", "Ge", "Ge", "Ge", "Ge", "Ge", "Ge", "Ge", "Ge", "Ge", "Ge", "Ge", "Ge", "Ge", "Ge", "Ge", "Ge", "Ge", "Ge", "Ge", "Ge", "Ge", "Ge", "Ge", "Ge", "Ge", "Ge", "Ge", "Ge", "Ge", "Ge", "Ge", "Ge", "Ge", "Ge", "Ge", "Ge", "Ge", "Ge", "Ge", "Ge", "Ge", "Ge", "Ge", "Ge", "Ge", "Pt", "Pt", "Ge", "Ge", "Pt", "Ge", "Pt", "Ge", "Ge", "Ge", "Pt", "Pt", "Pt", "Pt", "Ge", "Ge", "Pt", "Pt", "Pt", "Pt", "Pt", "Pt", "Pt", "Pt", "Pt", "Nb", "Nb", "Nb", "Nb", "Nb", "Nb", "Nb", "Nb", "Nb", "Pt", "Pt", "Pt", "Pt", "Pt", "Pt", "Pt", "Pt", "Pt", "Pt", "Pt", "Pt", "Pt", "Pt", "Pt", "Pt", "Pt", "Pt", "Nb", "Nb", "Nb", "Nb", "Nb", "Nb", "Nb", "Nb", "Nb", "Pt", "Pt", "Pt", "Pt", "Pt", "Pt", "Pt", "Pt", "Pt", "Pt", "Pt", "Pt", "Pt", "Pt", "Pt", "Pt", "Pt", "Pt"], "cartesian_positions_angstrom": [[3.15, 8.906, -16.635], [2.197, 11.663, -16.56], [4.06, 6.134, -16.568], [5.813, 0.79, -16.486], [4.914, 3.466, -16.488], [0.468, 4.897, -16.287], [7.574, 7.558, -16.295], [1.333, 2.21, -16.253], [6.671, 10.152, -16.297], [4.287, 10.807, -15.105], [3.683, 1.486, -15.017], [2.129, 6.982, -14.99], [7.918, 0.146, -14.896], [1.179, 9.686, -14.974], [2.891, 4.197, -14.844], [7.134, 2.89, -14.873], [5.016, 8.098, -14.868], [5.804, 5.35, -14.746], [7.971, 6.311, -13.893], [7.296, 8.784, -13.733], [2.311, 11.441, -13.506], [5.737, 1.144, -13.577], [1.624, 1.819, -13.352], [5.938, 10.771, -12.978], [3.09, 7.935, -12.917], [4.401, 4.529, -12.752], [0.44, 3.885, -12.814], [2.133, 5.678, -12.36], [6.364, 2.992, -12.007], [1.412, 9.56, -12.046], [5.348, 8.256, -11.932], [6.383, 5.986, -11.911], [4.025, 11.621, -11.572], [3.812, 2.035, -11.599], [0.17, 1.41, -11.296], [7.634, 11.002, -11.19], [0.491, 7.326, -11.194], [5.511, 10.08, -10.213], [2.824, 5.919, -9.97], [2.077, 1.953, -9.871], [5.596, 2.118, -9.849], [2.671, 9.948, -9.918], [5.382, 6.046, -9.708], [5.939, 11.97, -8.65], [5.905, 8.21, -8.61], [2.145, 7.93, -8.555], [2.037, 4.034, -8.548], [2.041, 11.938, -8.517], [5.904, 4.058, -8.399], [7.979, 12.022, -7.193], [8.013, 8.05, -7.255], [8.019, 4.037, -7.137], [4.021, -0.003, -7.077], [4.052, 8.046, -7.011], [3.938, 3.987, -6.979], [4.006, 1.973, -5.637], [4.013, 6.027, -5.636], [4.008, 10.052, -5.642], [0.001, 1.992, -5.731], [-0.005, 6.066, -5.729], [0.0, 10.022, -5.732], [6.02, 10.033, -4.257], [6.02, 2.007, -4.257], [6.02, 6.02, -4.257], [2.007, 10.033, -4.257], [2.007, 2.007, -4.257], [2.007, 6.02, -4.257], [6.02, 12.04, -2.838], [6.02, 4.013, -2.838], [6.02, 8.027, -2.838], [2.007, 12.04, -2.838], [2.007, 4.013, -2.838], [2.007, 8.027, -2.838], [0.0, 8.027, -1.419], [0.0, 0.0, -1.419], [0.0, 4.013, -1.419], [4.013, 8.027, -1.419], [4.013, 0.0, -1.419], [4.013, 4.013, -1.419], [0.0, 10.033, 0.0], [0.0, 2.007, 0.0], [0.0, 6.02, 0.0], [4.013, 10.033, 0.0], [4.013, 2.007, 0.0], [4.013, 6.02, 0.0], [2.007, 6.02, 1.419], [2.007, 10.033, 1.419], [2.007, 2.007, 1.419], [6.02, 6.02, 1.419], [6.02, 10.033, 1.419], [6.02, 2.007, 1.419], [2.007, 8.027, 2.838], [2.007, 12.04, 2.838], [2.007, 4.013, 2.838], [6.02, 8.027, 2.838], [6.02, 12.04, 2.838], [6.02, 4.013, 2.838], [4.013, 4.013, 4.257], [4.013, 8.027, 4.257], [4.013, 0.0, 4.257], [8.027, 4.013, 4.257], [8.027, 8.027, 4.257], [8.027, 0.0, 4.257], [4.021, 6.02, 5.663], [4.019, 10.032, 5.678], [4.006, 2.02, 5.673], [8.005, 6.014, 5.625], [8.035, 10.052, 5.729], [8.034, 2.012, 5.753], [1.969, 6.042, 7.0], [6.045, 5.948, 7.069], [5.991, 10.048, 7.143], [5.966, 2.058, 7.141], [2.056, 10.09, 7.158], [2.064, 2.074, 7.176], [6.024, 7.951, 8.462], [2.023, 8.008, 8.453], [2.11, 4.157, 8.538], [5.834, 0.053, 8.566], [5.837, 4.044, 8.644], [2.277, 0.074, 8.649], [8.02, 11.907, 9.691], [4.004, 7.452, 9.807], [0.03, 4.147, 9.882], [8.034, 7.92, 9.892], [3.939, 4.759, 10.122], [4.106, 12.065, 10.331], [3.711, 2.483, 11.124], [0.362, 1.888, 11.246], [7.953, 9.997, 11.216], [5.468, 10.132, 11.443], [8.004, 6.018, 11.505], [2.442, 6.174, 11.586], [5.643, 5.376, 11.81], [2.335, 10.478, 11.725], [6.519, 0.31, 11.967], [3.83, 8.432, 12.098], [2.35, 0.88, 12.426], [1.536, 3.787, 12.403], [5.752, 2.532, 12.628], [7.776, 8.154, 12.766], [5.873, 6.924, 13.724], [7.057, 4.356, 13.846], [0.037, 1.688, 13.903], [0.912, 11.047, 13.915], [5.471, 9.776, 13.959], [3.632, 2.992, 13.968], [4.608, 0.342, 13.97], [2.837, 5.812, 13.953], [1.872, 8.446, 14.002], [1.373, 3.819, 15.264], [0.442, 6.408, 15.238], [2.288, 0.999, 15.318], [3.17, 10.435, 15.38], [6.762, 11.788, 15.438], [7.62, 9.053, 15.462], [4.063, 7.831, 15.429], [5.843, 2.356, 15.479], [4.931, 5.002, 15.464], [6.279, 7.056, 16.751], [2.676, 5.754, 16.752], [7.205, 4.428, 16.743], [5.4, 9.761, 16.821], [1.813, 8.412, 16.796], [4.486, 0.376, 16.815], [0.951, 11.076, 16.786], [3.548, 3.04, 16.776], [0.112, 1.764, 16.745], [4.051, 7.754, 18.306], [0.482, 6.423, 18.296], [4.927, 5.074, 18.264], [3.157, 10.42, 18.322], [7.614, 9.09, 18.314], [2.265, 1.054, 18.328], [6.758, 11.79, 18.29], [1.375, 3.751, 18.313], [5.849, 2.411, 18.276], [1.82, 8.431, 19.73], [6.268, 7.092, 19.718], [2.715, 5.755, 19.709], [0.932, 11.086, 19.748], [5.391, 9.783, 19.728], [0.047, 1.731, 19.708], [4.506, 0.411, 19.712], [7.172, 4.415, 19.691], [3.606, 3.068, 19.713], [4.05, 7.797, 21.146], [0.47, 6.411, 21.13], [4.961, 5.088, 21.109], [3.178, 10.466, 21.176], [7.594, 9.083, 21.134], [2.277, 1.065, 21.156], [6.726, 11.765, 21.13], [1.365, 3.732, 21.13], [5.855, 2.412, 21.1], [1.797, 8.46, 22.634], [6.256, 7.087, 22.655], [2.741, 5.762, 22.592], [0.875, 11.084, 22.698], [5.438, 9.793, 22.738], [-0.004, 1.725, 22.688], [4.581, 0.414, 22.723], [7.119, 4.405, 22.693], [3.662, 3.066, 22.664]]}}, {"contact_face": "(103)", "contact_strains_percent": [1.1, 0.5], "area_angstrom2": 96.6, "formula": "Ge103Nb26Pt56", "electron_barrier_eV": 0.52, "hole_barrier_eV": 0.13, "interface_energy_J_per_m2": 0.87, "rough_electron_barriers_at_the_semiconductors_upper_and_lower_faces_from_the_field_in_its_middle_eV": [0.69, 0.35], "k_mesh": [4, 2, 1], "largest_force_eV_per_angstrom": 0.146, "relaxation_settled": true, "thickest_mixed_layer_angstrom": 0.3, "contact_atoms": 82, "contact_atoms_over_3.6_angstrom_from_the_semiconductors": 51, "structure_from_the_learned_potential": {"lattice_angstrom": [[8.027, 0.0, 0.0], [0.0, 12.04, 0.0], [2.015, 5.85, 37.776]], "species": ["Nb", "Nb", "Nb", "Nb", "Pt", "Pt", "Pt", "Pt", "Pt", "Pt", "Pt", "Pt", "Nb", "Pt", "Nb", "Pt", "Nb", "Nb", "Pt", "Pt", "Pt", "Pt", "Pt", "Pt", "Ge", "Ge", "Ge", "Ge", "Ge", "Ge", "Pt", "Ge", "Ge", "Ge", "Ge", "Ge", "Ge", "Ge", "Ge", "Ge", "Ge", "Ge", "Ge", "Ge", "Ge", "Ge", "Ge", "Ge", "Ge", "Ge", "Ge", "Ge", "Ge", "Ge", "Ge", "Ge", "Ge", "Ge", "Ge", "Ge", "Ge", "Ge", "Ge", "Ge", "Ge", "Ge", "Ge", "Ge", "Ge", "Ge", "Ge", "Ge", "Ge", "Ge", "Ge", "Ge", "Ge", "Ge", "Ge", "Ge", "Ge", "Ge", "Ge", "Ge", "Ge", "Ge", "Ge", "Ge", "Ge", "Ge", "Ge", "Ge", "Ge", "Ge", "Ge", "Ge", "Ge", "Ge", "Ge", "Ge", "Ge", "Ge", "Ge", "Ge", "Ge", "Ge", "Ge", "Ge", "Ge", "Ge", "Ge", "Ge", "Ge", "Ge", "Ge", "Ge", "Ge", "Ge", "Ge", "Ge", "Ge", "Ge", "Ge", "Ge", "Ge", "Pt", "Pt", "Pt", "Pt", "Pt", "Pt", "Pt", "Nb", "Nb", "Ge", "Ge", "Ge", "Pt", "Pt", "Pt", "Pt", "Pt", "Pt", "Pt", "Nb", "Nb", "Nb", "Nb", "Pt", "Pt", "Pt", "Pt", "Pt", "Nb", "Nb", "Nb", "Nb", "Pt", "Pt", "Pt", "Pt", "Pt", "Pt", "Pt", "Pt", "Nb", "Nb", "Nb", "Nb", "Pt", "Pt", "Pt", "Pt", "Pt", "Pt", "Pt", "Pt", "Nb", "Nb", "Nb", "Nb", "Pt", "Pt", "Pt", "Pt"], "cartesian_positions_angstrom": [[3.985, 10.088, -15.215], [6.008, 4.106, -15.181], [8.021, 10.106, -15.184], [1.993, 4.098, -15.16], [6.013, 8.117, -15.191], [6.006, 0.064, -15.17], [8.014, 6.072, -15.151], [3.996, 6.076, -15.146], [1.989, 8.122, -15.171], [3.968, 2.151, -15.156], [1.946, 0.081, -15.14], [0.016, 2.144, -15.14], [3.963, 0.101, -13.351], [6.008, 10.112, -13.276], [6.009, 6.195, -13.265], [6.007, 2.107, -13.267], [1.992, 6.185, -13.254], [7.969, 0.1, -13.233], [2.029, 10.162, -13.195], [8.012, 4.19, -13.098], [4.022, 4.18, -13.096], [4.017, 8.016, -13.083], [8.024, 8.007, -13.08], [2.027, 2.06, -13.052], [7.955, 2.261, -11.551], [8.026, 9.927, -11.529], [4.148, 2.281, -11.479], [4.047, 9.883, -11.463], [3.999, 6.081, -11.407], [8.014, 6.081, -11.396], [5.593, 0.048, -11.296], [2.043, 2.02, -10.142], [2.017, 10.009, -10.037], [1.997, 6.036, -9.948], [6.002, 6.034, -9.946], [6.111, 9.945, -9.923], [6.143, 2.098, -9.843], [2.045, 0.015, -8.665], [1.995, 3.978, -8.608], [2.0, 8.051, -8.54], [6.066, 12.019, -8.512], [6.002, 7.985, -8.463], [5.996, 4.088, -8.454], [4.011, 0.008, -7.157], [0.081, 0.006, -7.143], [0.025, 4.028, -7.11], [3.956, 4.023, -7.101], [8.038, 8.018, -7.09], [3.981, 8.021, -7.082], [4.008, 1.999, -5.692], [4.002, 6.019, -5.666], [4.007, 10.054, -5.69], [0.009, 2.006, -5.693], [0.009, 6.02, -5.668], [0.011, 10.046, -5.689], [6.02, 10.033, -4.257], [6.02, 2.007, -4.257], [6.02, 6.02, -4.257], [2.007, 10.033, -4.257], [2.007, 2.007, -4.257], [2.007, 6.02, -4.257], [6.02, 12.04, -2.838], [6.02, 4.013, -2.838], [6.02, 8.027, -2.838], [2.007, 12.04, -2.838], [2.007, 4.013, -2.838], [2.007, 8.027, -2.838], [0.0, 8.027, -1.419], [0.0, 0.0, -1.419], [0.0, 4.013, -1.419], [4.013, 8.027, -1.419], [4.013, 0.0, -1.419], [4.013, 4.013, -1.419], [0.0, 10.033, 0.0], [0.0, 2.007, 0.0], [0.0, 6.02, 0.0], [4.013, 10.033, 0.0], [4.013, 2.007, 0.0], [4.013, 6.02, 0.0], [2.007, 6.02, 1.419], [2.007, 10.033, 1.419], [2.007, 2.007, 1.419], [6.02, 6.02, 1.419], [6.02, 10.033, 1.419], [6.02, 2.007, 1.419], [2.007, 8.027, 2.838], [2.007, 12.04, 2.838], [2.007, 4.013, 2.838], [6.02, 8.027, 2.838], [6.02, 12.04, 2.838], [6.02, 4.013, 2.838], [4.013, 4.013, 4.257], [4.013, 8.027, 4.257], [4.013, 0.0, 4.257], [8.027, 4.013, 4.257], [8.027, 8.027, 4.257], [8.027, 0.0, 4.257], [4.009, 6.017, 5.655], [4.01, 10.013, 5.704], [4.011, 2.032, 5.694], [8.022, 6.016, 5.651], [8.023, 10.012, 5.702], [8.024, 2.026, 5.703], [1.997, 6.005, 7.051], [6.018, 6.005, 7.051], [2.011, 2.078, 7.141], [6.008, 2.078, 7.141], [2.0, 9.959, 7.149], [6.016, 9.959, 7.149], [2.019, 0.005, 8.444], [5.999, 12.046, 8.444], [2.004, 7.903, 8.589], [6.007, 7.903, 8.589], [1.992, 4.112, 8.604], [6.024, 4.113, 8.604], [-0.005, 0.137, 9.793], [4.008, 11.98, 9.865], [4.004, 7.392, 9.993], [4.007, 4.545, 10.012], [8.02, 4.617, 10.02], [-0.009, 7.522, 10.027], [8.02, 9.95, 10.912], [4.005, 2.135, 11.069], [4.007, 9.734, 11.122], [8.018, 2.184, 11.194], [-0.007, 4.302, 12.486], [4.005, 4.109, 12.55], [4.007, 7.684, 12.562], [6.051, 9.896, 12.6], [1.962, 9.895, 12.6], [5.991, 1.952, 12.641], [2.017, 1.953, 12.641], [4.004, 11.941, 12.692], [8.017, 11.918, 12.698], [8.017, 8.059, 12.753], [2.132, 5.735, 12.844], [5.884, 5.734, 12.844], [4.003, 9.908, 14.572], [2.002, 12.0, 14.567], [6.005, 11.999, 14.567], [8.017, 6.1, 14.568], [6.04, 3.915, 14.666], [1.969, 3.916, 14.665], [8.017, 9.968, 14.666], [2.052, 7.937, 14.664], [5.956, 7.938, 14.668], [8.018, 1.946, 14.659], [4.004, 1.966, 14.676], [4.005, 5.962, 14.758], [6.014, 1.95, 16.618], [8.017, 7.998, 16.6], [1.997, 1.95, 16.618], [4.004, 8.006, 16.621], [6.01, 9.984, 16.637], [8.017, 3.952, 16.621], [1.999, 9.985, 16.637], [4.005, 3.937, 16.642], [6.04, 5.95, 16.654], [8.018, 11.985, 16.635], [1.966, 5.95, 16.652], [4.004, 11.956, 16.609], [6.013, 3.969, 18.61], [8.019, 9.991, 18.602], [1.997, 3.967, 18.603], [4.005, 9.998, 18.608], [6.012, 11.96, 18.612], [8.014, 5.963, 18.636], [1.998, 11.962, 18.615], [4.004, 5.954, 18.61], [6.017, 7.949, 18.642], [8.018, 1.926, 18.634], [1.99, 7.95, 18.638], [4.007, 1.906, 18.632], [5.996, 5.97, 20.615], [8.019, 11.983, 20.597], [1.996, 5.969, 20.598], [4.006, 11.975, 20.608], [6.011, 1.941, 20.608], [8.02, 7.978, 20.638], [2.002, 1.94, 20.603], [4.0, 7.98, 20.616], [6.012, 9.945, 20.628], [8.023, 3.917, 20.614], [2.0, 9.938, 20.63], [3.998, 3.921, 20.613]]}, "structure_relaxed_in_r2scan": {"lattice_angstrom": [[8.027, 0.0, 0.0], [0.0, 12.04, 0.0], [1.993, 5.654, 37.659]], "species": ["Nb", "Nb", "Nb", "Nb", "Pt", "Pt", "Pt", "Pt", "Pt", "Pt", "Pt", "Pt", "Nb", "Pt", "Nb", "Pt", "Nb", "Nb", "Pt", "Pt", "Pt", "Pt", "Pt", "Pt", "Ge", "Ge", "Ge", "Ge", "Ge", "Ge", "Pt", "Ge", "Ge", "Ge", "Ge", "Ge", "Ge", "Ge", "Ge", "Ge", "Ge", "Ge", "Ge", "Ge", "Ge", "Ge", "Ge", "Ge", "Ge", "Ge", "Ge", "Ge", "Ge", "Ge", "Ge", "Ge", "Ge", "Ge", "Ge", "Ge", "Ge", "Ge", "Ge", "Ge", "Ge", "Ge", "Ge", "Ge", "Ge", "Ge", "Ge", "Ge", "Ge", "Ge", "Ge", "Ge", "Ge", "Ge", "Ge", "Ge", "Ge", "Ge", "Ge", "Ge", "Ge", "Ge", "Ge", "Ge", "Ge", "Ge", "Ge", "Ge", "Ge", "Ge", "Ge", "Ge", "Ge", "Ge", "Ge", "Ge", "Ge", "Ge", "Ge", "Ge", "Ge", "Ge", "Ge", "Ge", "Ge", "Ge", "Ge", "Ge", "Ge", "Ge", "Ge", "Ge", "Ge", "Ge", "Ge", "Ge", "Ge", "Ge", "Ge", "Ge", "Ge", "Pt", "Pt", "Pt", "Pt", "Pt", "Pt", "Pt", "Nb", "Nb", "Ge", "Ge", "Ge", "Pt", "Pt", "Pt", "Pt", "Pt", "Pt", "Pt", "Nb", "Nb", "Nb", "Nb", "Pt", "Pt", "Pt", "Pt", "Pt", "Nb", "Nb", "Nb", "Nb", "Pt", "Pt", "Pt", "Pt", "Pt", "Pt", "Pt", "Pt", "Nb", "Nb", "Nb", "Nb", "Pt", "Pt", "Pt", "Pt", "Pt", "Pt", "Pt", "Pt", "Nb", "Nb", "Nb", "Nb", "Pt", "Pt", "Pt", "Pt"], "cartesian_positions_angstrom": [[4.013, 10.174, -15.185], [6.027, 4.181, -15.176], [8.056, 10.171, -15.211], [2.016, 4.193, -15.174], [6.029, 8.19, -15.165], [6.027, 0.167, -15.161], [8.025, 6.161, -15.176], [4.036, 6.16, -15.177], [2.022, 8.173, -15.177], [4.014, 2.23, -15.167], [2.05, 0.166, -15.147], [0.015, 2.228, -15.172], [4.049, 0.169, -13.289], [6.041, 10.203, -13.293], [6.029, 6.244, -13.311], [6.03, 2.172, -13.236], [2.016, 6.227, -13.322], [8.056, 0.175, -13.356], [1.979, 10.25, -13.239], [8.04, 4.243, -13.125], [4.013, 4.239, -13.136], [4.012, 8.086, -13.098], [8.036, 8.08, -13.083], [1.989, 2.135, -13.2], [8.005, 2.337, -11.518], [8.026, 9.967, -11.461], [3.996, 2.323, -11.549], [4.011, 10.016, -11.506], [4.014, 6.124, -11.432], [8.054, 6.126, -11.425], [6.278, 0.085, -11.315], [1.989, 2.045, -10.03], [2.014, 10.045, -9.988], [2.022, 6.065, -9.955], [6.033, 6.068, -9.995], [5.971, 9.905, -9.964], [5.907, 2.141, -9.931], [1.996, 0.027, -8.6], [2.019, 4.025, -8.571], [2.015, 8.069, -8.53], [6.024, 12.034, -8.56], [6.026, 7.987, -8.457], [6.042, 4.119, -8.503], [3.991, 0.004, -7.155], [0.012, 0.009, -7.145], [0.038, 4.033, -7.107], [4.003, 4.03, -7.114], [8.053, 8.021, -7.084], [3.998, 8.018, -7.079], [4.016, 2.004, -5.702], [4.012, 6.018, -5.668], [4.012, 10.05, -5.69], [0.0, 2.007, -5.696], [0.003, 6.024, -5.667], [0.001, 10.05, -5.689], [6.02, 10.033, -4.257], [6.02, 2.007, -4.257], [6.02, 6.02, -4.257], [2.007, 10.033, -4.257], [2.007, 2.007, -4.257], [2.007, 6.02, -4.257], [6.02, 12.04, -2.838], [6.02, 4.013, -2.838], [6.02, 8.027, -2.838], [2.007, 12.04, -2.838], [2.007, 4.013, -2.838], [2.007, 8.027, -2.838], [0.0, 8.027, -1.419], [0.0, 0.0, -1.419], [0.0, 4.013, -1.419], [4.013, 8.027, -1.419], [4.013, 0.0, -1.419], [4.013, 4.013, -1.419], [0.0, 10.033, 0.0], [0.0, 2.007, 0.0], [0.0, 6.02, 0.0], [4.013, 10.033, 0.0], [4.013, 2.007, 0.0], [4.013, 6.02, 0.0], [2.007, 6.02, 1.419], [2.007, 10.033, 1.419], [2.007, 2.007, 1.419], [6.02, 6.02, 1.419], [6.02, 10.033, 1.419], [6.02, 2.007, 1.419], [2.007, 8.027, 2.838], [2.007, 12.04, 2.838], [2.007, 4.013, 2.838], [6.02, 8.027, 2.838], [6.02, 12.04, 2.838], [6.02, 4.013, 2.838], [4.013, 4.013, 4.257], [4.013, 8.027, 4.257], [4.013, 0.0, 4.257], [8.027, 4.013, 4.257], [8.027, 8.027, 4.257], [8.027, 0.0, 4.257], [4.014, 6.022, 5.653], [4.013, 10.012, 5.706], [4.013, 2.036, 5.683], [8.027, 6.018, 5.652], [8.027, 10.007, 5.695], [8.027, 2.03, 5.693], [2.005, 6.004, 7.048], [6.022, 6.003, 7.048], [2.015, 2.089, 7.116], [6.011, 2.089, 7.116], [1.998, 9.956, 7.142], [6.029, 9.955, 7.141], [2.013, 0.016, 8.418], [6.016, 12.055, 8.417], [2.024, 7.915, 8.589], [6.003, 7.914, 8.588], [2.009, 4.098, 8.6], [6.019, 4.098, 8.6], [0.0, 0.178, 9.783], [4.015, 11.973, 9.804], [4.014, 7.328, 9.981], [4.013, 4.591, 10.007], [8.027, 4.675, 9.966], [0.0, 7.477, 9.996], [8.028, 9.962, 10.878], [4.01, 2.068, 10.995], [4.011, 9.74, 11.024], [8.025, 2.214, 11.156], [-0.002, 4.322, 12.429], [4.013, 4.034, 12.48], [4.014, 7.739, 12.537], [6.044, 9.874, 12.556], [1.981, 9.873, 12.558], [5.991, 1.835, 12.581], [2.033, 1.836, 12.582], [4.012, 11.898, 12.671], [8.024, 11.918, 12.69], [8.027, 7.996, 12.679], [2.164, 5.665, 12.746], [5.861, 5.666, 12.745], [4.012, 9.846, 14.511], [2.019, 11.939, 14.549], [6.006, 11.937, 14.549], [8.026, 6.036, 14.525], [6.043, 3.861, 14.589], [1.98, 3.859, 14.587], [8.026, 9.922, 14.577], [2.059, 7.865, 14.578], [5.967, 7.865, 14.576], [8.025, 1.896, 14.591], [4.012, 1.914, 14.627], [4.011, 5.883, 14.672], [6.025, 1.877, 16.52], [8.025, 7.924, 16.513], [1.998, 1.878, 16.52], [4.012, 7.918, 16.529], [6.022, 9.91, 16.535], [8.028, 3.87, 16.517], [2.0, 9.912, 16.536], [4.011, 3.859, 16.545], [6.053, 5.893, 16.574], [8.025, 11.909, 16.563], [1.97, 5.891, 16.575], [4.012, 11.882, 16.55], [6.023, 3.865, 18.505], [8.024, 9.883, 18.491], [2.001, 3.869, 18.513], [4.012, 9.883, 18.493], [6.017, 11.866, 18.512], [8.025, 5.869, 18.54], [2.004, 11.861, 18.507], [4.013, 5.85, 18.5], [6.018, 7.856, 18.547], [8.025, 1.847, 18.532], [2.006, 7.855, 18.548], [4.009, 1.834, 18.532], [6.017, 5.84, 20.482], [8.023, 11.883, 20.477], [2.016, 5.848, 20.494], [4.01, 11.864, 20.475], [6.018, 1.836, 20.49], [8.025, 7.874, 20.527], [2.006, 1.833, 20.492], [4.014, 7.88, 20.52], [6.017, 9.837, 20.509], [8.026, 3.819, 20.516], [2.003, 9.836, 20.508], [4.016, 3.814, 20.504]]}}, {"contact_face": "(001)", "contact_strains_percent": [1.1, -4.7], "area_angstrom2": 64.4, "formula": "Ge69Nb18Pt44", "electron_barrier_eV": 0.66, "hole_barrier_eV": -0.0, "interface_energy_J_per_m2": 0.55, "rough_electron_barriers_at_the_semiconductors_upper_and_lower_faces_from_the_field_in_its_middle_eV": [0.76, 0.55], "depth_of_the_deepest_atom_whose_bonding_differs_from_the_bulks_angstrom": 4.2, "k_mesh": [4, 4, 1], "largest_force_eV_per_angstrom": 0.101, "relaxation_settled": true, "thickest_mixed_layer_angstrom": 2.4, "contact_atoms": 62, "contact_atoms_over_3.6_angstrom_from_the_semiconductors": 36, "structure_from_the_learned_potential": {"lattice_angstrom": [[8.027, 0.0, 0.0], [0.0, 8.027, 0.0], [-3.871, 0.157, 39.088]], "species": ["Nb", "Nb", "Nb", "Nb", "Nb", "Nb", "Pt", "Pt", "Pt", "Pt", "Pt", "Pt", "Ge", "Ge", "Ge", "Pt", "Pt", "Ge", "Ge", "Ge", "Ge", "Pt", "Pt", "Ge", "Ge", "Ge", "Ge", "Ge", "Ge", "Ge", "Ge", "Ge", "Ge", "Ge", "Ge", "Ge", "Ge", "Ge", "Ge", "Ge", "Ge", "Ge", "Ge", "Ge", "Ge", "Ge", "Ge", "Ge", "Ge", "Ge", "Ge", "Ge", "Ge", "Ge", "Ge", "Ge", "Ge", "Ge", "Ge", "Ge", "Ge", "Ge", "Ge", "Ge", "Ge", "Ge", "Ge", "Ge", "Ge", "Ge", "Ge", "Ge", "Ge", "Ge", "Ge", "Ge", "Ge", "Ge", "Ge", "Ge", "Pt", "Pt", "Ge", "Ge", "Pt", "Ge", "Ge", "Pt", "Ge", "Pt", "Pt", "Pt", "Pt", "Pt", "Pt", "Nb", "Nb", "Nb", "Nb", "Nb", "Nb", "Pt", "Pt", "Pt", "Pt", "Pt", "Pt", "Pt", "Pt", "Pt", "Pt", "Pt", "Pt", "Nb", "Nb", "Nb", "Nb", "Nb", "Nb", "Pt", "Pt", "Pt", "Pt", "Pt", "Pt", "Pt", "Pt", "Pt", "Pt", "Pt", "Pt"], "cartesian_positions_angstrom": [[7.886, 0.258, -14.966], [7.856, 5.592, -14.932], [3.862, 2.919, -14.85], [7.869, 2.927, -14.873], [3.852, 5.612, -14.802], [3.845, 0.273, -14.809], [1.816, 4.25, -13.497], [5.967, 1.612, -13.444], [5.877, 4.272, -13.402], [5.919, 6.978, -13.388], [1.819, 1.599, -13.419], [1.725, 6.948, -13.381], [7.89, 0.261, -12.154], [3.812, 7.457, -12.02], [3.816, 4.264, -11.966], [7.912, 2.969, -11.734], [3.941, 1.858, -11.622], [6.646, 5.573, -11.465], [1.006, 5.339, -11.442], [1.944, 2.204, -10.272], [5.933, 2.193, -10.221], [3.006, 5.875, -10.179], [8.012, 0.82, -9.758], [5.356, 5.916, -9.472], [2.054, 7.724, -8.807], [2.157, 4.086, -8.636], [5.977, 8.031, -8.481], [5.986, 3.867, -8.381], [0.069, -0.028, -7.16], [0.097, 4.011, -7.197], [3.906, 0.126, -7.154], [3.99, 3.964, -7.003], [4.008, 6.077, -5.714], [3.991, 2.006, -5.613], [0.005, 5.973, -5.704], [0.038, 2.008, -5.73], [6.02, 2.007, -4.257], [6.02, 6.02, -4.257], [2.007, 2.007, -4.257], [2.007, 6.02, -4.257], [6.02, 4.013, -2.838], [6.02, 8.027, -2.838], [2.007, 4.013, -2.838], [2.007, 8.027, -2.838], [0.0, 0.0, -1.419], [0.0, 4.013, -1.419], [4.013, 0.0, -1.419], [4.013, 4.013, -1.419], [0.0, 2.007, 0.0], [0.0, 6.02, 0.0], [4.013, 2.007, 0.0], [4.013, 6.02, 0.0], [2.007, 6.02, 1.419], [2.007, 2.007, 1.419], [6.02, 6.02, 1.419], [6.02, 2.007, 1.419], [2.007, 8.027, 2.838], [2.007, 4.013, 2.838], [6.02, 8.027, 2.838], [6.02, 4.013, 2.838], [4.013, 4.013, 4.257], [4.013, 0.0, 4.257], [8.027, 4.013, 4.257], [8.027, 0.0, 4.257], [4.009, 6.024, 5.624], [4.011, 2.001, 5.733], [8.023, 6.021, 5.674], [8.024, 2.003, 5.71], [5.975, 6.017, 7.052], [2.041, 6.018, 7.053], [6.037, 2.005, 7.19], [1.981, 2.005, 7.19], [5.956, 4.075, 8.539], [2.058, 4.075, 8.538], [6.023, 7.956, 8.556], [1.99, 7.956, 8.558], [8.02, 4.656, 9.79], [8.018, 7.325, 9.906], [4.007, 7.904, 10.02], [4.006, 4.041, 10.069], [4.006, 1.943, 11.405], [4.005, 5.998, 11.612], [1.554, 1.967, 11.796], [6.456, 1.968, 11.8], [8.017, 3.891, 12.139], [1.59, 5.893, 12.14], [6.421, 5.895, 12.138], [8.017, 8.022, 12.297], [4.0, 0.101, 13.038], [5.981, 1.766, 14.19], [2.008, 1.768, 14.19], [6.023, 4.428, 14.183], [1.976, 4.43, 14.184], [6.022, 7.122, 14.247], [1.973, 7.124, 14.249], [8.011, 3.085, 15.6], [8.01, 0.427, 15.629], [3.999, 5.756, 15.644], [3.998, 3.112, 15.654], [8.012, 5.741, 15.66], [3.996, 0.431, 15.761], [6.005, 4.428, 17.038], [1.992, 4.428, 17.039], [6.016, 7.105, 17.056], [1.979, 7.105, 17.056], [6.018, 1.758, 17.045], [1.977, 1.758, 17.046], [3.998, 5.768, 18.512], [8.011, 5.766, 18.519], [3.998, 0.417, 18.54], [8.01, 0.418, 18.52], [3.998, 3.09, 18.512], [8.011, 3.097, 18.513], [1.986, 7.1, 19.94], [6.01, 7.099, 19.943], [1.987, 1.755, 19.937], [6.009, 1.756, 19.939], [1.994, 4.428, 19.934], [6.003, 4.428, 19.931], [3.993, 5.768, 21.358], [8.018, 5.763, 21.358], [3.998, 0.414, 21.345], [8.014, 0.415, 21.352], [3.995, 3.091, 21.352], [8.015, 3.092, 21.348], [1.963, 7.106, 22.853], [6.032, 7.098, 22.838], [1.978, 1.753, 22.82], [6.024, 1.756, 22.819], [1.974, 4.425, 22.846], [6.016, 4.426, 22.81]]}, "structure_relaxed_in_r2scan": {"lattice_angstrom": [[8.027, 0.0, 0.0], [0.0, 8.027, 0.0], [-3.862, 0.168, 39.068]], "species": ["Nb", "Nb", "Nb", "Nb", "Nb", "Nb", "Pt", "Pt", "Pt", "Pt", "Pt", "Pt", "Ge", "Ge", "Ge", "Pt", "Pt", "Ge", "Ge", "Ge", "Ge", "Pt", "Pt", "Ge", "Ge", "Ge", "Ge", "Ge", "Ge", "Ge", "Ge", "Ge", "Ge", "Ge", "Ge", "Ge", "Ge", "Ge", "Ge", "Ge", "Ge", "Ge", "Ge", "Ge", "Ge", "Ge", "Ge", "Ge", "Ge", "Ge", "Ge", "Ge", "Ge", "Ge", "Ge", "Ge", "Ge", "Ge", "Ge", "Ge", "Ge", "Ge", "Ge", "Ge", "Ge", "Ge", "Ge", "Ge", "Ge", "Ge", "Ge", "Ge", "Ge", "Ge", "Ge", "Ge", "Ge", "Ge", "Ge", "Ge", "Pt", "Pt", "Ge", "Ge", "Pt", "Ge", "Ge", "Pt", "Ge", "Pt", "Pt", "Pt", "Pt", "Pt", "Pt", "Nb", "Nb", "Nb", "Nb", "Nb", "Nb", "Pt", "Pt", "Pt", "Pt", "Pt", "Pt", "Pt", "Pt", "Pt", "Pt", "Pt", "Pt", "Nb", "Nb", "Nb", "Nb", "Nb", "Nb", "Pt", "Pt", "Pt", "Pt", "Pt", "Pt", "Pt", "Pt", "Pt", "Pt", "Pt", "Pt"], "cartesian_positions_angstrom": [[7.881, 0.256, -14.956], [7.842, 5.569, -14.974], [3.85, 2.907, -14.883], [7.863, 2.907, -14.85], [3.846, 5.599, -14.881], [3.837, 0.271, -14.84], [1.822, 4.254, -13.554], [5.933, 1.582, -13.461], [5.831, 4.25, -13.428], [5.867, 6.944, -13.414], [1.879, 1.591, -13.424], [1.688, 6.927, -13.393], [7.878, 0.298, -12.161], [3.764, 7.49, -11.994], [3.782, 4.232, -11.924], [7.91, 2.972, -11.776], [3.981, 1.839, -11.503], [6.615, 5.559, -11.488], [0.994, 5.334, -11.483], [1.894, 2.238, -10.322], [5.998, 2.204, -10.22], [2.975, 5.873, -10.187], [8.056, 0.738, -9.713], [5.341, 5.889, -9.486], [2.064, 7.646, -8.772], [2.133, 4.088, -8.649], [5.996, 7.984, -8.474], [5.994, 3.856, -8.369], [0.071, -0.012, -7.126], [0.102, 4.014, -7.194], [3.906, 0.143, -7.171], [3.969, 3.947, -7.015], [4.009, 6.074, -5.732], [3.993, 1.998, -5.608], [0.005, 5.964, -5.7], [0.034, 2.025, -5.714], [6.02, 2.007, -4.257], [6.02, 6.02, -4.257], [2.007, 2.007, -4.257], [2.007, 6.02, -4.257], [6.02, 4.013, -2.838], [6.02, 8.027, -2.838], [2.007, 4.013, -2.838], [2.007, 8.027, -2.838], [0.0, 0.0, -1.419], [0.0, 4.013, -1.419], [4.013, 0.0, -1.419], [4.013, 4.013, -1.419], [0.0, 2.007, 0.0], [0.0, 6.02, 0.0], [4.013, 2.007, 0.0], [4.013, 6.02, 0.0], [2.007, 6.02, 1.419], [2.007, 2.007, 1.419], [6.02, 6.02, 1.419], [6.02, 2.007, 1.419], [2.007, 8.027, 2.838], [2.007, 4.013, 2.838], [6.02, 8.027, 2.838], [6.02, 4.013, 2.838], [4.013, 4.013, 4.257], [4.013, 0.0, 4.257], [8.027, 4.013, 4.257], [8.027, 0.0, 4.257], [4.01, 6.028, 5.625], [4.011, 2.002, 5.737], [8.024, 6.023, 5.672], [8.024, 2.007, 5.707], [5.979, 6.034, 7.048], [2.041, 6.034, 7.048], [6.04, 2.02, 7.182], [1.981, 2.02, 7.182], [5.961, 4.095, 8.533], [2.055, 4.095, 8.533], [6.045, 7.976, 8.555], [1.972, 7.976, 8.555], [8.021, 4.697, 9.777], [8.021, 7.342, 9.936], [4.008, 7.906, 9.972], [4.008, 4.052, 10.06], [4.006, 1.926, 11.356], [4.007, 6.031, 11.558], [1.555, 1.989, 11.819], [6.454, 1.989, 11.824], [8.018, 3.917, 12.131], [1.62, 5.883, 12.179], [6.393, 5.885, 12.18], [8.017, 8.043, 12.363], [4.0, 0.146, 13.074], [5.982, 1.73, 14.208], [2.011, 1.731, 14.206], [6.043, 4.408, 14.218], [1.957, 4.409, 14.221], [6.03, 7.088, 14.288], [1.968, 7.088, 14.289], [8.011, 3.061, 15.606], [8.01, 0.403, 15.618], [3.999, 5.722, 15.65], [3.998, 3.103, 15.609], [8.013, 5.732, 15.709], [3.997, 0.414, 15.798], [6.004, 4.401, 17.037], [1.992, 4.402, 17.04], [6.011, 7.099, 17.067], [1.984, 7.101, 17.07], [6.02, 1.736, 17.046], [1.974, 1.736, 17.044], [3.999, 5.75, 18.502], [8.012, 5.752, 18.522], [4.001, 0.407, 18.548], [8.009, 0.414, 18.529], [3.998, 3.078, 18.505], [8.008, 3.084, 18.514], [1.988, 7.098, 19.924], [6.012, 7.096, 19.934], [1.987, 1.747, 19.929], [6.006, 1.75, 19.939], [1.991, 4.413, 19.909], [6.002, 4.416, 19.906], [3.994, 5.762, 21.321], [8.023, 5.756, 21.329], [3.994, 0.413, 21.33], [8.017, 0.405, 21.333], [3.987, 3.085, 21.32], [8.011, 3.082, 21.324], [1.974, 7.102, 22.835], [6.016, 7.097, 22.813], [1.985, 1.748, 22.801], [6.023, 1.747, 22.806], [1.983, 4.417, 22.824], [6.002, 4.424, 22.774]]}}, {"contact_face": "(001)", "contact_strains_percent": [1.1, -4.7], "area_angstrom2": 64.4, "formula": "Ge69Nb18Pt47", "electron_barrier_eV": 0.72, "hole_barrier_eV": -0.06, "interface_energy_J_per_m2": 0.84, "rough_electron_barriers_at_the_semiconductors_upper_and_lower_faces_from_the_field_in_its_middle_eV": [0.46, 0.97], "k_mesh": [6, 2, 1], "largest_force_eV_per_angstrom": 0.09, "relaxation_settled": true, "thickest_mixed_layer_angstrom": 2.9, "contact_atoms": 65, "contact_atoms_over_3.6_angstrom_from_the_semiconductors": 38, "structure_from_the_learned_potential": {"lattice_angstrom": [[4.013, 4.013, 0.0], [-8.027, 8.027, 0.0], [-0.74, 2.053, 40.286]], "species": ["Nb", "Nb", "Nb", "Nb", "Nb", "Nb", "Pt", "Pt", "Pt", "Pt", "Pt", "Pt", "Pt", "Ge", "Ge", "Pt", "Pt", "Pt", "Ge", "Ge", "Pt", "Ge", "Pt", "Ge", "Ge", "Ge", "Ge", "Ge", "Ge", "Ge", "Ge", "Ge", "Ge", "Ge", "Ge", "Ge", "Ge", "Ge", "Ge", "Ge", "Ge", "Ge", "Ge", "Ge", "Ge", "Ge", "Ge", "Ge", "Ge", "Ge", "Ge", "Ge", "Ge", "Ge", "Ge", "Ge", "Ge", "Ge", "Ge", "Ge", "Ge", "Ge", "Ge", "Ge", "Ge", "Ge", "Ge", "Ge", "Ge", "Ge", "Ge", "Ge", "Ge", "Ge", "Ge", "Ge", "Ge", "Ge", "Ge", "Ge", "Ge", "Ge", "Pt", "Pt", "Ge", "Pt", "Ge", "Ge", "Ge", "Pt", "Pt", "Ge", "Pt", "Pt", "Pt", "Pt", "Pt", "Pt", "Nb", "Nb", "Nb", "Nb", "Nb", "Nb", "Pt", "Pt", "Pt", "Pt", "Pt", "Pt", "Pt", "Pt", "Pt", "Pt", "Pt", "Pt", "Nb", "Nb", "Nb", "Nb", "Nb", "Nb", "Pt", "Pt", "Pt", "Pt", "Pt", "Pt", "Pt", "Pt", "Pt", "Pt", "Pt", "Pt"], "cartesian_positions_angstrom": [[-3.488, 7.198, -15.878], [-4.163, 11.875, -15.805], [-1.473, 9.222, -15.84], [-6.151, 9.854, -15.706], [-0.835, 4.542, -15.703], [1.18, 6.538, -15.693], [-1.21, 6.994, -14.4], [-0.468, 2.19, -14.3], [-3.723, 9.434, -14.289], [-5.786, 7.492, -14.291], [-3.193, 4.982, -14.292], [1.568, 4.103, -14.172], [1.16, 6.596, -12.971], [-4.225, 11.648, -12.953], [-4.012, 7.374, -12.478], [-1.347, 9.286, -12.3], [-6.67, 9.41, -12.33], [-1.801, 6.31, -11.92], [0.214, 4.704, -11.844], [-0.672, 2.445, -11.578], [-4.054, 9.667, -11.52], [-3.268, 4.429, -11.431], [1.331, 6.204, -10.087], [-2.169, 9.906, -10.021], [-5.907, 10.015, -10.018], [-1.234, 6.058, -9.56], [1.885, 4.174, -8.741], [-6.023, 7.983, -8.637], [-1.992, 3.949, -8.47], [-1.938, 8.079, -8.405], [3.952, 4.019, -7.253], [-4.041, 8.015, -7.134], [0.044, 3.934, -7.092], [-3.961, 4.101, -7.001], [0.011, 1.945, -5.692], [0.007, 6.003, -5.698], [-4.009, 6.082, -5.624], [-4.036, 10.061, -5.738], [-2.007, 10.033, -4.257], [2.007, 2.007, -4.257], [2.007, 6.02, -4.257], [-2.007, 6.02, -4.257], [-6.02, 8.027, -2.838], [2.007, 4.013, -2.838], [-2.007, 4.013, -2.838], [-2.007, 8.027, -2.838], [0.0, 8.027, -1.419], [-4.013, 8.027, -1.419], [4.013, 4.013, -1.419], [0.0, 4.013, -1.419], [-4.013, 6.02, 0.0], [-4.013, 10.033, 0.0], [0.0, 2.007, 0.0], [0.0, 6.02, 0.0], [2.007, 6.02, 1.419], [-2.007, 6.02, 1.419], [-2.007, 10.033, 1.419], [2.007, 2.007, 1.419], [-2.007, 4.013, 2.838], [-2.007, 8.027, 2.838], [-6.02, 8.027, 2.838], [2.007, 4.013, 2.838], [4.013, 4.013, 4.257], [0.0, 4.013, 4.257], [0.0, 8.027, 4.257], [-4.013, 8.027, 4.257], [0.036, 2.023, 5.663], [-0.049, 6.014, 5.686], [-4.04, 6.021, 5.705], [-3.995, 10.018, 5.7], [-2.001, 2.037, 7.022], [2.027, 2.046, 7.129], [-2.057, 5.984, 7.171], [-2.013, 9.996, 7.186], [-6.159, 8.052, 8.489], [2.075, 4.119, 8.488], [-2.007, 3.936, 8.547], [-1.905, 7.963, 8.644], [0.031, 4.082, 9.86], [0.106, 7.558, 10.11], [-0.226, 0.399, 10.277], [-3.425, 7.867, 10.574], [-5.825, 8.041, 10.837], [0.274, 2.401, 11.586], [-1.862, 9.594, 11.621], [-0.125, 5.617, 11.716], [2.589, 3.02, 11.963], [-2.427, 6.299, 12.224], [-1.962, 2.645, 12.342], [-3.85, 4.376, 12.476], [-4.169, 9.205, 12.845], [-6.185, 7.582, 13.244], [-1.125, 4.156, 14.234], [1.304, 1.79, 14.273], [3.382, 3.668, 14.288], [-3.762, 6.84, 14.294], [-1.852, 8.95, 14.329], [0.827, 6.143, 14.399], [-4.255, 9.262, 15.694], [-3.527, 4.533, 15.748], [-1.536, 6.565, 15.789], [-0.882, 1.904, 15.882], [1.106, 3.925, 15.901], [-6.256, 7.26, 15.865], [-3.895, 6.913, 17.151], [-1.229, 4.254, 17.224], [1.478, 1.558, 17.211], [-1.893, 8.918, 17.157], [0.78, 6.263, 17.244], [3.472, 3.552, 17.206], [-3.58, 4.596, 18.72], [-0.875, 1.894, 18.739], [-6.222, 7.239, 18.754], [-1.572, 6.6, 18.728], [1.128, 3.904, 18.75], [-4.214, 9.243, 18.743], [0.782, 6.253, 20.156], [3.463, 3.57, 20.172], [-1.882, 8.917, 20.164], [-1.224, 4.245, 20.153], [1.457, 1.567, 20.172], [-3.888, 6.908, 20.169], [-3.538, 4.556, 21.573], [-0.909, 1.922, 21.592], [-6.227, 7.247, 21.596], [-1.534, 6.566, 21.589], [1.103, 3.929, 21.601], [-4.221, 9.251, 21.592], [0.771, 6.256, 23.194], [3.454, 3.589, 23.1], [-1.854, 8.906, 23.089], [-1.226, 4.254, 23.167], [1.44, 1.58, 23.098], [-3.866, 6.89, 23.108]]}, "structure_relaxed_in_r2scan": {"lattice_angstrom": [[4.013, 4.013, 0.0], [-8.027, 8.027, 0.0], [-0.732, 2.06, 40.237]], "species": ["Nb", "Nb", "Nb", "Nb", "Nb", "Nb", "Pt", "Pt", "Pt", "Pt", "Pt", "Pt", "Pt", "Ge", "Ge", "Pt", "Pt", "Pt", "Ge", "Ge", "Pt", "Ge", "Pt", "Ge", "Ge", "Ge", "Ge", "Ge", "Ge", "Ge", "Ge", "Ge", "Ge", "Ge", "Ge", "Ge", "Ge", "Ge", "Ge", "Ge", "Ge", "Ge", "Ge", "Ge", "Ge", "Ge", "Ge", "Ge", "Ge", "Ge", "Ge", "Ge", "Ge", "Ge", "Ge", "Ge", "Ge", "Ge", "Ge", "Ge", "Ge", "Ge", "Ge", "Ge", "Ge", "Ge", "Ge", "Ge", "Ge", "Ge", "Ge", "Ge", "Ge", "Ge", "Ge", "Ge", "Ge", "Ge", "Ge", "Ge", "Ge", "Ge", "Pt", "Pt", "Ge", "Pt", "Ge", "Ge", "Ge", "Pt", "Pt", "Ge", "Pt", "Pt", "Pt", "Pt", "Pt", "Pt", "Nb", "Nb", "Nb", "Nb", "Nb", "Nb", "Pt", "Pt", "Pt", "Pt", "Pt", "Pt", "Pt", "Pt", "Pt", "Pt", "Pt", "Pt", "Nb", "Nb", "Nb", "Nb", "Nb", "Nb", "Pt", "Pt", "Pt", "Pt", "Pt", "Pt", "Pt", "Pt", "Pt", "Pt", "Pt", "Pt"], "cartesian_positions_angstrom": [[-3.502, 7.189, -15.824], [-4.195, 11.891, -15.801], [-1.49, 9.217, -15.791], [-6.168, 9.849, -15.73], [-0.85, 4.545, -15.669], [1.175, 6.538, -15.671], [-1.23, 6.963, -14.353], [-0.445, 2.208, -14.308], [-3.781, 9.454, -14.306], [-5.879, 7.52, -14.286], [-3.243, 4.931, -14.286], [1.578, 4.092, -14.2], [1.181, 6.568, -12.966], [-4.222, 11.71, -12.936], [-4.049, 7.411, -12.557], [-1.361, 9.311, -12.354], [-6.685, 9.452, -12.279], [-1.88, 6.306, -11.883], [0.157, 4.755, -11.743], [-0.693, 2.5, -11.535], [-4.039, 9.694, -11.556], [-3.309, 4.392, -11.395], [1.339, 6.212, -10.049], [-2.147, 9.943, -10.038], [-5.851, 10.0, -9.971], [-1.225, 6.048, -9.55], [1.899, 4.175, -8.718], [-6.009, 7.98, -8.597], [-1.968, 3.948, -8.443], [-1.938, 8.098, -8.419], [3.955, 4.016, -7.23], [-4.02, 8.009, -7.108], [0.05, 3.93, -7.077], [-3.955, 4.09, -7.001], [0.014, 1.948, -5.677], [0.004, 6.002, -5.692], [-4.006, 6.064, -5.621], [-4.034, 10.057, -5.729], [-2.007, 10.033, -4.257], [2.007, 2.007, -4.257], [2.007, 6.02, -4.257], [-2.007, 6.02, -4.257], [-6.02, 8.027, -2.838], [2.007, 4.013, -2.838], [-2.007, 4.013, -2.838], [-2.007, 8.027, -2.838], [0.0, 8.027, -1.419], [-4.013, 8.027, -1.419], [4.013, 4.013, -1.419], [0.0, 4.013, -1.419], [-4.013, 6.02, 0.0], [-4.013, 10.033, 0.0], [0.0, 2.007, 0.0], [0.0, 6.02, 0.0], [2.007, 6.02, 1.419], [-2.007, 6.02, 1.419], [-2.007, 10.033, 1.419], [2.007, 2.007, 1.419], [-2.007, 4.013, 2.838], [-2.007, 8.027, 2.838], [-6.02, 8.027, 2.838], [2.007, 4.013, 2.838], [4.013, 4.013, 4.257], [0.0, 4.013, 4.257], [0.0, 8.027, 4.257], [-4.013, 8.027, 4.257], [0.031, 2.022, 5.658], [-0.032, 6.011, 5.683], [-4.021, 6.02, 5.692], [-3.977, 10.018, 5.686], [-1.992, 2.029, 7.027], [2.045, 2.043, 7.105], [-2.037, 5.98, 7.147], [-1.989, 9.994, 7.176], [-6.094, 8.058, 8.486], [2.099, 4.092, 8.476], [-2.006, 3.939, 8.545], [-1.916, 7.956, 8.62], [0.045, 4.046, 9.857], [0.101, 7.577, 10.102], [-0.239, 0.371, 10.293], [-3.461, 7.92, 10.538], [-5.885, 7.982, 10.862], [0.273, 2.376, 11.604], [-1.857, 9.566, 11.614], [-0.109, 5.638, 11.673], [2.551, 3.057, 12.051], [-2.445, 6.315, 12.173], [-1.943, 2.635, 12.384], [-3.854, 4.396, 12.47], [-4.192, 9.189, 12.849], [-6.219, 7.548, 13.273], [-1.147, 4.187, 14.216], [1.302, 1.766, 14.283], [3.397, 3.645, 14.31], [-3.744, 6.813, 14.293], [-1.881, 8.958, 14.334], [0.77, 6.174, 14.395], [-4.249, 9.26, 15.717], [-3.552, 4.547, 15.765], [-1.553, 6.57, 15.799], [-0.891, 1.915, 15.842], [1.084, 3.943, 15.873], [-6.239, 7.257, 15.88], [-3.904, 6.913, 17.176], [-1.237, 4.262, 17.251], [1.465, 1.565, 17.213], [-1.898, 8.914, 17.16], [0.77, 6.267, 17.25], [3.464, 3.566, 17.193], [-3.589, 4.594, 18.714], [-0.886, 1.894, 18.718], [-6.236, 7.245, 18.735], [-1.581, 6.606, 18.722], [1.13, 3.905, 18.725], [-4.228, 9.251, 18.724], [0.776, 6.253, 20.143], [3.457, 3.576, 20.154], [-1.893, 8.924, 20.156], [-1.228, 4.247, 20.131], [1.452, 1.568, 20.151], [-3.902, 6.917, 20.16], [-3.558, 4.562, 21.548], [-0.911, 1.918, 21.579], [-6.238, 7.25, 21.58], [-1.553, 6.578, 21.581], [1.106, 3.924, 21.581], [-4.231, 9.26, 21.577], [0.752, 6.266, 23.134], [3.455, 3.58, 23.071], [-1.872, 8.914, 23.06], [-1.234, 4.262, 23.104], [1.438, 1.57, 23.053], [-3.885, 6.901, 23.071]]}}], "notes_on_the_results": {"notes": ["at hole barriers under 0.02 eV the Fermi level is inside r²SCAN's own valence band, whose holes may hold the barrier up", "in 3 of its 4 cells the two crystals have mixed, so the interface isn't abrupt: the barrier there is that of the mixed layer found, and not of the contact's own crystal and face, and the interface energy includes the heat of that reaction, as far as this thin cell and short search let it go", "the search could add or remove atoms at the chemical potentials given, as if from a reservoir, and the interface energy includes what that gained; had the two crystals been their only source, with pure elements left over, the same cells would give 1.32 J/m², or less if those elements reacted in turn"]}, "run_times": ["structure search with the learned potential PET-MAD, 8 runs (87 to 204 atoms): 488 to 1,083 s each on 16 vCPUs (AMD EPYC, Intel Xeon).", "r²SCAN relaxation in our DFT code, 2 runs (185 to 204 atoms): 307 to 364 s each on 60 vCPUs (Intel Xeon).", "r²SCAN single point in our DFT code (204 atoms): 542 s on 60 vCPUs (AMD EPYC).", "r²SCAN single point in our DFT code (185 atoms): 131 s on 60 vCPUs (AMD EPYC).", "r²SCAN relaxation in our DFT code, 2 runs (131 to 134 atoms): 168 to 177 s each on 16 vCPUs (AMD EPYC).", "r²SCAN single point in our DFT code, 2 runs (131 to 134 atoms): 214 to 369 s each on 16 vCPUs (AMD EPYC, Intel Xeon)."]}